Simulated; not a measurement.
{"material": "amorphous Si₇₉Mg₁₅Al₆ oxide", "family": "silicate glasses and oxynitrides", "design": {"base": "Si", "second": "Al", "second_percent": 6, "third": "Mg", "third_percent": 15, "fourth": null, "fourth_percent": 0, "nitrogen": 0}, "nominal_atomic_percent": {"Al": 2.13, "Mg": 5.32, "O": 64.54, "Si": 28.01}, "method": "One cell of this glass, which learned potentials quenched from the melt and DFT then relaxed. One cell's values scatter about the glass's. Springs kept the hot anions from pairing. So fast a quench leaves more disorder than a real glass has, and the composition may really crystallise or unmix. VASP then calculated the cells in r²SCAN+rVV10 at one k-point, without spin. A cell counts as relaxed if no force is over 0.15 eV/Å. A learned potential proposes how the ions follow a strain or a field, and directions in which it slides are pinned. That can leave one cell's modulus a fifth too high. The moduli are Voigt's averages, an upper bound. Neighbours are counted within 1.32 times the cation's usual distance to its three nearest anions, and their means are over the cations. The mean bond length averages each kind of bond's median. The formation energy is from the elements' crystals and molecules, whose runs had their own cutoff and k-meshes, with no correction. The electrons' responses are plain r²SCAN's. The spectrum is of independent electrons on a finer mesh, with the empty bands raised by HSE06's shift. Tauc's line is fitted where α is 30,000 to 200,000 per cm, and no gap is given where it ends well below the cells' lowest transitions. The index is at 633 nm, from ε∞ in a finite field, with that spectrum's dispersion.", "check_against_measurements": {"summary": "Against measurements on dense films and bulk glasses of oxides and oxynitrides, this method's mean error, and its root-mean-square error in a change, were: density 1% low and 5% (45 cases); Young's modulus 18% low and 21% (29 cases); index 1% high and 3% (34 cases); dielectric constant κ 3% low and 37% (76 cases); Tauc gap 13% low and 23% (31 cases, and 1 with no value). Over amorphous materials of all sorts, they were 1% high and 2% for 50 bond lengths, and 1% high and 13% for 53 coordination numbers. No formation energy or thermal conductivity was compared.", "properties": {"density": {"bar": "met", "least_change_taken_as_resolved": "12%"}, "Young's modulus": {"bar": "missed, with an error in a change of 21% (23% among films), against a bar of 11% and 64% for predicting no change", "least_change_taken_as_resolved": "26%"}, "refractive index": {"bar": "missed, with an error in a change of 4.1% among films, against a bar of 3.5% and 19% for predicting no change", "least_change_taken_as_resolved": "7%"}, "dielectric constant κ": {"bar": "missed, with an error in a change of 37% (45% among films), against a bar of 15% and 90% for predicting no change", "least_change_taken_as_resolved": "57%"}, "Tauc gap": {"bar": "missed, with an error in a change of 23%, against a bar of 9% and 39% for predicting no change", "least_change_taken_as_resolved": "26%"}, "mean bond length": {"bar": "missed, with an error in a change of 2.7% among films, against a bar of 2% and 22% for predicting no change", "least_change_taken_as_resolved": "4%"}, "mean coordination number": {"bar": "missed, with an error in a change of 13% (15% among films), against a bar of 10% and 69% for predicting no change", "least_change_taken_as_resolved": "17%"}}}, "atoms_in_the_cell": {"Al": 2, "Mg": 6, "O": 65, "Si": 28}, "density_g_per_cm3": 2.502, "youngs_modulus_gpa": 70.223, "mean_coordination": 4.028, "mean_bond_length_angstrom": 1.692, "formation_energy_ev_per_atom": -2.955, "bulk_modulus_gpa": 39.554, "shear_modulus_gpa": 29.16, "failures": [], "structure_from_the_learned_potential": {"cubic_cell_side_angstrom": 11.045, "positions_angstrom": {"Al": [[3.201, 4.605, 1.12], [10.061, 7.576, 9.088]], "Mg": [[8.036, 8.246, 0.527], [9.474, 6.573, 5.79], [8.402, 11.006, 1.478], [5.803, 9.598, 6.247], [8.355, 5.571, 1.948], [5.964, 1.953, 6.179]], "O": [[9.161, 4.013, 0.671], [9.188, 2.469, 5.256], [9.227, 7.419, 7.505], [0.03, 5.775, 6.376], [4.794, 8.491, 10.582], [2.197, 7.242, 6.09], [9.194, 7.347, 2.098], [6.83, 1.356, 8.001], [10.936, 0.575, 10.055], [10.952, 6.472, 10.064], [9.176, 10.847, 5.58], [8.937, 9.912, 3.061], [2.123, 9.725, 1.681], [2.388, 7.405, 10.062], [4.623, 6.115, 9.691], [4.336, 3.82, 0.064], [8.972, 1.738, 2.04], [0.775, 3.236, 4.819], [5.464, 7.547, 3.179], [2.507, 4.677, 5.981], [3.877, 8.184, 8.065], [6.844, 9.959, 4.723], [9.119, 8.254, 4.688], [6.888, 8.835, 7.545], [4.778, 2.751, 3.085], [2.912, 1.077, 2.281], [4.743, 3.314, 6.533], [2.847, 1.846, 4.749], [0.376, 1.026, 5.83], [5.664, 10.625, 9.482], [10.687, 3.246, 9.649], [6.856, 6.686, 1.075], [0.268, 8.658, 3.278], [2.79, 7.848, 3.341], [5.047, 0.229, 6.798], [4.376, 10.79, 0.693], [6.806, 3.123, 4.639], [6.035, 4.055, 9.039], [2.067, 2.287, 7.234], [1.984, 2.129, 9.871], [8.322, 2.276, 9.907], [4.498, 6.077, 6.757], [0.279, 2.311, 0.903], [8.314, 7.753, 9.698], [6.467, 4.932, 2.707], [4.694, 4.908, 4.519], [10.596, 3.979, 2.697], [1.174, 5.689, 4.011], [10.742, 9.158, 9.181], [4.379, 8.431, 5.439], [9.541, 9.789, 0.452], [4.207, 1.618, 8.818], [8.594, 10.783, 9.312], [7.672, 3.867, 6.923], [4.178, 5.881, 1.737], [2.345, 3.639, 2.689], [6.84, 9.853, 0.725], [3.353, 4.076, 8.711], [6.947, 6.26, 7.845], [4.249, 9.966, 3.226], [8.553, 4.807, 9.223], [1.087, 7.339, 1.26], [1.789, 5.088, 0.288], [9.44, 1.49, 7.589], [8.623, 5.132, 4.725]], "Si": [[5.695, 3.935, 3.734], [9.192, 3.637, 10.095], [5.349, 0.617, 8.33], [7.249, 4.748, 8.242], [0.916, 4.178, 3.533], [8.208, 3.757, 5.371], [3.696, 7.465, 6.628], [9.734, 8.433, 3.114], [0.475, 2.029, 10.358], [5.662, 6.34, 2.076], [5.48, 9.926, 10.926], [3.43, 10.624, 1.964], [1.415, 5.861, 5.678], [8.387, 9.804, 4.648], [4.602, 4.501, 9.677], [4.241, 8.426, 3.763], [3.232, 2.291, 3.245], [10.008, 10.279, 10.037], [1.582, 8.357, 2.37], [9.988, 2.864, 1.646], [4.124, 4.666, 6.048], [1.558, 2.137, 5.723], [1.272, 6.548, 10.894], [8.31, 1.182, 8.702], [7.722, 7.671, 8.157], [2.897, 2.53, 8.599], [9.827, 1.196, 6.049], [3.916, 7.554, 9.603]]}}, "structure_relaxed_by_dft": {"cubic_cell_side_angstrom": 11.037, "positions_angstrom": {"Al": [[3.195, 4.593, 1.116], [10.052, 7.569, 9.078]], "Mg": [[8.023, 8.251, 0.523], [9.465, 6.562, 5.778], [8.374, 11.011, 1.478], [5.788, 9.591, 6.245], [8.333, 5.573, 1.94], [5.942, 1.92, 6.137]], "O": [[9.159, 4.017, 0.675], [9.183, 2.46, 5.248], [9.226, 7.42, 7.493], [0.02, 5.742, 6.384], [4.775, 8.493, 10.593], [2.188, 7.232, 6.11], [9.175, 7.347, 2.088], [6.837, 1.35, 7.984], [10.937, 0.576, 10.056], [10.938, 6.453, 10.046], [9.167, 10.835, 5.586], [8.922, 9.916, 3.059], [2.115, 9.707, 1.669], [2.383, 7.377, 10.048], [4.639, 6.117, 9.693], [4.341, 3.812, 0.067], [8.957, 1.744, 2.05], [0.784, 3.227, 4.818], [5.458, 7.541, 3.179], [2.51, 4.669, 5.983], [3.883, 8.18, 8.065], [6.826, 9.972, 4.723], [9.098, 8.248, 4.681], [6.888, 8.845, 7.538], [4.783, 2.737, 3.076], [2.889, 1.079, 2.282], [4.762, 3.31, 6.525], [2.861, 1.839, 4.754], [0.384, 1.013, 5.823], [5.662, 10.622, 9.48], [10.689, 3.249, 9.643], [6.844, 6.693, 1.061], [0.261, 8.649, 3.271], [2.782, 7.838, 3.343], [5.035, 0.224, 6.798], [4.362, 10.797, 0.69], [6.807, 3.121, 4.629], [6.038, 4.055, 9.029], [2.069, 2.284, 7.239], [1.996, 2.132, 9.875], [8.322, 2.28, 9.9], [4.504, 6.075, 6.743], [0.28, 2.313, 0.91], [8.307, 7.752, 9.689], [6.46, 4.933, 2.696], [4.683, 4.898, 4.504], [10.595, 3.979, 2.703], [1.171, 5.692, 4.023], [10.741, 9.145, 9.192], [4.372, 8.425, 5.433], [9.531, 9.787, 0.467], [4.222, 1.633, 8.817], [8.594, 10.777, 9.313], [7.686, 3.874, 6.916], [4.167, 5.877, 1.728], [2.351, 3.641, 2.695], [6.829, 9.854, 0.73], [3.357, 4.087, 8.704], [6.944, 6.262, 7.831], [4.237, 9.964, 3.221], [8.553, 4.814, 9.218], [1.087, 7.315, 1.257], [1.779, 5.061, 0.286], [9.447, 1.493, 7.587], [8.618, 5.129, 4.7]], "Si": [[5.694, 3.93, 3.724], [9.193, 3.644, 10.088], [5.354, 0.623, 8.328], [7.252, 4.75, 8.231], [0.922, 4.18, 3.538], [8.209, 3.752, 5.362], [3.695, 7.459, 6.627], [9.717, 8.436, 3.103], [0.485, 2.033, 10.357], [5.651, 6.341, 2.064], [5.468, 9.929, 10.923], [3.412, 10.622, 1.959], [1.41, 5.849, 5.692], [8.372, 9.802, 4.648], [4.609, 4.502, 9.673], [4.233, 8.423, 3.76], [3.232, 2.287, 3.246], [10.008, 10.273, 10.043], [1.575, 8.34, 2.366], [9.982, 2.867, 1.654], [4.129, 4.658, 6.042], [1.567, 2.127, 5.726], [1.266, 6.522, 10.881], [8.313, 1.183, 8.695], [7.719, 7.672, 8.145], [2.905, 2.536, 8.6], [9.828, 1.192, 6.045], [3.915, 7.549, 9.603]]}}, "run_times": ["melt and quench on the learned potential PET-MAD-S 1.6 (with VASP's single points, to correct its pressure), 6 runs (99 to 101 atoms): 2,895 to 7,710 s each on 4 vCPUs (AMD EPYC, Intel Xeon).", "r²SCAN+rVV10 relaxation in VASP, 6 runs (99 to 101 atoms): 273 to 766 s each on 16 vCPUs (AMD EPYC).", "r²SCAN response to a field in VASP, 4 runs (99 to 101 atoms): 953 to 3,322 s each on 16 vCPUs (AMD EPYC).", "r²SCAN+rVV10 force constants in VASP, 4 runs (99 to 101 atoms): 433 to 880 s each on 16 vCPUs (AMD EPYC).", "r²SCAN+rVV10 elastic constants in VASP, 6 runs (99 to 101 atoms): 689 to 1,094 s each on 16 vCPUs (AMD EPYC, Intel Xeon).", "HSE06 levels in VASP, 4 runs (99 to 101 atoms): 106 to 375 s each on 16 vCPUs (AMD EPYC, Intel Xeon).", "r²SCAN optical spectrum in VASP, 4 runs (99 to 101 atoms): 388 to 688 s each on 16 vCPUs (AMD EPYC, Intel Xeon).", "r²SCAN response to a field in VASP (again, by damped steps, as the Born charges had missed their sum rule) (99 atoms): 1,387 s on 16 vCPUs (AMD EPYC)."]}